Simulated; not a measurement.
{"formula": "SiC", "space_group": "F-43m", "property": "the elastic constants, and the bulk, shear and Young's moduli", "method": {"name": "small strains, starting from the crystal as relaxed in r²SCAN+D3", "program": "our DFT code", "run_in": "r²SCAN+D3", "as_run": ["Our DFT code strained the relaxed crystal, in r²SCAN+D3."], "in_general": "The cell is strained slightly along each independent direction, its atoms are relaxed, and the elastic constants are read from the stresses, in the ground state's own method and magnetic order. The moduli are Hill's means for a dense polycrystal at 0 K. They say how a perfect crystal gives at first, and nothing of when it yields or breaks. Our DFT code, VASP or ABINIT gives the forces and stresses, and our own scripts fit the constants to them. Outside our DFT code they also relax the atoms, and they correct VASP's stress for its cutoff."}, "notes": ["Our DFT code strained the relaxed crystal, in r²SCAN+D3."], "structure": {"cell": {"a": 4.342}, "sites": [["Si", "4a", 0, 0, 0], ["C", "4c", 0.25, 0.25, 0.25]], "relaxed_in": "r²SCAN+D3", "starting_structure": "a measured one from the Crystallography Open Database"}, "values": {"bulk_modulus_in_GPa": 231, "shear_modulus_in_GPa": 205, "Young's_modulus_in_GPa": 475}, "notes_on_the_results": {"notes": ["Elastic constants in GPa (atoms relaxed under strains of about 1%): C₁₁ = 418, C₁₂ = 138, C₄₄ = 266.", "A polycrystal, by Hill's mean: bulk modulus 231 GPa, shear modulus 205 GPa, Young's modulus 475 GPa, Poisson's ratio 0.16."]}, "run_times": {"this_calculation": ["Our DFT code, r²SCAN+D3 relaxation in a fixed cell for the elastic constants, 2 runs (2 atoms, 10×10×10 k-mesh, 3 steps): 4 to 5 s each on 4 vCPUs (Intel Xeon)."]}}